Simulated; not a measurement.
{"formula": "Pd7AgSb2", "space_group": "I4/mmm", "property": "Bader charges", "method": {"name": "r²SCAN, with Bader's analysis of the density", "program": "our DFT code", "known_error": "In our tests on over 100 crystals, our DFT code's and VASP's mean charges of an element differed by 0.01 e in the median, and by about 0.3 e at most, in perchlorates, where our DFT code's match a calculation with all the electrons."}, "notes": ["Sites are numbered by element in the order of the structure's list, and are given only where an element's atoms differ by 0.05 e or more.", "A Bader charge is not an oxidation state: in a salt it's usually smaller, and in an alloy it also counts how the atoms share the space.", "Our own script averages the atoms' charges, and gives any maximum of the density on a bond between two like atoms of a non-metal or metalloid to those atoms.", "Electrons between the atoms, as in an electride, count as an atom's unless the density has a maximum there.", "The values leave out spin–orbit coupling."], "values": {"mean_charges_e": {"Pd": -0.21, "Ag": 0.14, "Sb": 0.65}, "charges_of_unlike_sites_e": {"Pd1": -0.14, "Pd2": -0.27, "Pd3": -0.19}, "mean_basin_volumes_Å3": {"Pd": 17.8, "Ag": 15.5, "Sb": 18.6}}, "structure": {"cell": {"a": 4.02, "c": 21.909}, "sites": [["Pd", "2a", 0, 0, 0], ["Pd", "4d", 0, 0.5, 0.25], ["Pd", "8g", 0, 0.5, 0.0907], ["Ag", "2b", 0, 0, 0.5], ["Sb", "4e", 0, 0, 0.1678]], "relaxed_in": "r²SCAN", "starting_structure": "a calculated one from the Alexandria database"}, "ground_state": {"method": "r²SCAN", "program": "our DFT code", "energy_above_hull_meV_per_atom": 76, "magnetic_order": "none"}, "run_times": {"this_property": ["Our DFT code, r²SCAN single point with Bader charges (10 atoms, 576 k-points): 44 s on 4 vCPUs (Intel Xeon)."]}}